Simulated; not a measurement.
{"formula": "LaAg2BiO2S2", "space_group": "P4mm", "property": "dielectric response", "method": {"name": "r²SCAN perturbation theory, at 0 K", "program": "dft", "known_error": "In our tests of r²SCAN on salts of Pb or Bi, without spin–orbit coupling, the static permittivity was typically 17% from the measured one and up to 68% (12 crystals), and no electronic permittivity under 10 was compared with a measurement."}, "notes": ["r²SCAN can greatly overstate the polar distortion of a salt of Pb or Bi, and the frequencies and the static permittivity may then be well off.", "The indices and the reflectance, at normal incidence, hold well below the gap and above the vibrations, and the polarisability is by Clausius and Mossotti's relation. A single permittivity is a mean over directions, and the single index and the reflectance follow from the mean electronic permittivity. The principal indices are listed lowest first, and the birefringence is their spread.", "Tensors have x along a and y in the plane of a and b, and a Born tensor is that of the atom at its site's listed position, with a row for each direction of the field. An element's sites are numbered in the structure's order.", "The listed frequencies are harmonic, at Γ and transverse, with each degenerate set given once. Stability away from Γ wasn't calculated.", "The static permittivity is for a cell that keeps its shape, so it leaves out any part from a piezoelectric strain.", "The remaining notes are on the crystal's structure and ground state.", "r²SCAN puts Cu's and Ag's filled d levels too high, so such a compound's gap is typically 0.6 to 1.1 eV too narrow, and can close.", "With spin–orbit coupling a gap in r²SCAN is usually too narrow, so it needn't be nearer the real one than the gap without."], "caution": "Some of these results are doubtful; see the notes after them.", "values": {"static_permittivity": 90.6, "electronic_permittivity": 7.83, "ionic_permittivity": 82.8, "refractive_index": 2.8, "principal_refractive_indices": [2.713, 2.839, 2.839], "birefringence": 0.126, "reflectance_below_the_gap": 0.224, "electronic_polarisability_Å3_per_formula_unit": 24.4, "static_permittivity_tensor": [[126, 0, 0], [0, 126, 0], [0, 0, 20.0]], "electronic_permittivity_tensor": [[8.06, 0, 0], [0, 8.06, 0], [0, 0, 7.36]], "born_charges_e": [{"site": "Ag", "mean": 1.12, "tensor": [[1.26, 0, 0], [0, 1.09, 0], [0, 0, 1.01]]}, {"site": "La", "mean": 4.71, "tensor": [[4.46, 0, 0], [0, 4.46, 0], [0, 0, 5.2]]}, {"site": "Bi", "mean": 5.43, "tensor": [[6.02, 0, 0], [0, 6.02, 0], [0, 0, 4.25]]}, {"site": "O", "mean": -3.43, "tensor": [[-2.9, 0, 0], [0, -4.09, 0], [0, 0, -3.31]]}, {"site": "S1", "mean": -2.79, "tensor": [[-3.0, 0, 0], [0, -3.0, 0], [0, 0, -2.35]]}, {"site": "S2", "mean": -2.72, "tensor": [[-2.83, 0, 0], [0, -2.83, 0], [0, 0, -2.5]]}], "infrared_active_frequencies_cm-1": [26, 49, 84, 110, 132, 167, 177, 181, 262, 269, 420, 452], "permittivity_that_each_adds": [5.22, 62.5, 0.68, 2.91, 3.82, 0.06, 0.09, 2.87, 0.0, 4.02, 0.0, 0.62], "other_optical_frequencies_cm-1": [54, 341], "highest_polar_longitudinal_frequency_cm-1": 516}, "structure": {"cell": {"a": 4.009, "c": 9.15}, "sites": [["Ag", "2c", 0.5, 0, 0], ["La", "1a", 0, 0, 0.3606], ["Bi", "1b", 0.5, 0.5, 0.6311], ["O", "2c", 0.5, 0, 0.5055], ["S", "1a", 0, 0, 0.8138], ["S", "1b", 0.5, 0.5, 0.2036]], "relaxed_in": "r²SCAN", "starting_structure": "a calculated one from the Open Quantum Materials Database"}, "ground_state": {"method": "r²SCAN", "program": "dft", "energy_above_hull_meV_per_atom": 48, "magnetic_order": "none"}, "notes_on_the_results": {"notes": ["The least direct gap is only 1.12 eV in r²SCAN, whose gaps are usually too narrow, and spin–orbit coupling is left out, so the electronic permittivity and the figures that follow from it may be far off.", "Of the 82.8 that the ions add to the mean permittivity, 62.5 comes from the vibration at 49 cm⁻¹ (kinetic energy 39% S, 27% Bi and 20% La). The lowest vibration that adds 0.1 or more is at 26 cm⁻¹ (59% Ag and 33% Bi), and adds 5.22. The polar vibrations' mean frequency, weighted by what each adds and taken over inverse squares, is 49 cm⁻¹.", "The lowest optical vibration's kinetic energy is 59% Ag and 33% Bi, and the highest one's 89% O.", "The stiffness against its softest strain is too small, or too uncertain, to tell whether the structure is mechanically stable."]}, "run_times": {"this_property": ["r²SCAN DFPT Γ-point phonons, permittivity and Born charges with their ground state (8 atoms, 144 k-points, further k-points of its own for the field's response): 69 s on 16 vCPUs (Intel Xeon).", "r²SCAN DFPT Γ-point phonons with their ground state (8 atoms, 576 k-points): 70 s on 16 vCPUs (Intel Xeon).", "Together these used 37 vCPU-minutes."]}}